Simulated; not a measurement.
{"formula": "InZrS2", "space_group": "R3m", "property": "plasma frequency and Fermi velocity", "method": {"name": "r²SCAN", "program": "The DFT code and BoltzTraP2 26.3.1", "known_error": "In our tests on 28 metals, its plasma frequencies missed the measured ones by 13% in the median and were mostly too high, most of all in the magnets Fe and FeSn, at 1.7 and 2.6 times the measured."}, "notes": ["BoltzTraP2 interpolated the bands from 256 irreducible k-points. The sums over the Fermi surface are at 300 K, without spin–orbit coupling. The plasma frequency is Drude's, unscreened. All electrons are taken to have one mean free path λ, which isn't calculated. Correlations that make electrons heavier are left out."], "caution": "The crystal's structure or ground state is in some doubt; see the notes after the results.", "values": {"plasma_frequency_eV": 3.65, "rms_fermi_velocity_1e5_m_per_s": 4.83, "resistivity_times_mean_free_path_1e-16_ohm_m2": 19.4, "lowest_plasma_frequency_eV": 1.68, "highest_plasma_frequency_eV": 4.31, "resistivity_times_mean_free_path_along_best_axis_1e-16_ohm_m2": 14.0, "resistivity_times_mean_free_path_along_worst_axis_1e-16_ohm_m2": 83.9}, "structure": {"cell": {"a": 3.595, "c": 25.188}, "sites": [["In", "3a", 0, 0, 0], ["Zr", "3a", 0, 0, 0.1633], ["S", "3a", 0, 0, 0.5571], ["S", "3a", 0, 0, 0.769]], "relaxed_in": "r²SCAN", "starting_structure": "a calculated one from the Alexandria database"}, "ground_state": {"method": "r²SCAN", "program": "dft", "energy_above_hull_meV_per_atom": 46, "magnetic_order": "none"}, "notes_on_the_results": {"notes": ["The plasma frequency is 4.31 eV in the ab plane and 1.68 along c, with a root mean square of 3.65. On their own k-mesh, these sums have 0.51 states per eV and atom at the Fermi level.", "The resistivity times λ is 14.0 × 10⁻¹⁶ Ω m² in the ab plane and 83.9 along c, with a harmonic mean of 19.4.", "The remaining notes are on the crystal's structure and ground state.", "Another structure of this formula, one from Alexandria in space group P-3m1, lies 9 meV per atom below the crystal."]}, "run_times": {"this_property": ["r²SCAN single point with band energies, 3 runs (4 atoms, 578 k-points): from 12 s (bands at 320 k-points) to 25 s (bands at 256 k-points) on 4 vCPUs, summing to 53 s.", "BoltzTraP2, band interpolation and Boltzmann transport, 2 runs (4 atoms, 2 bands): 4 s (111 irreducible k-points) and 4 s (256 irreducible k-points) on 4 vCPUs (Intel Xeon).", "Together these used 4.1 vCPU-minutes."]}}